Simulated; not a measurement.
{"formula": "YAg2Al", "space_group": "Fm-3m", "property": "relaxed structure and formation energy", "method": {"name": "r²SCAN", "program": "dft", "known_error": "On alloys and other crystals with few anions or none in our tests, it missed measured formation enthalpies by 0.05 eV per atom and volumes by 1.5% on average. Its competing phases and elements may have used any of our builds. Put on one zero, their energies agreed within 0.13 meV per atom in nine of ten, but about one magnetic run in fifty ended in another state."}, "notes": ["A learned potential took the relaxation's first steps, and DFT finished it. No distortion of lower symmetry was looked for, except any that an order of spins or orbitals brings, so the crystal may be unstable against one.", "The hull is built from a list of measured and predicted phases of these elements, in the same method. Most of those were relaxed by a learned potential and then loosely by DFT, which in a few left the potential's cell as it was.", "In our tests the cohesive energies of 22 transition metals missed by 0.4 eV per atom on average, and a compound carries its elements' errors in proportion.", "The states at the Fermi level are averaged over about 0.1 eV.", "The formation energy is relative to hcp Y (ferromagnetic in r²SCAN, unlike the real metal; the moments lower that metal by about 40 meV per Y atom), fcc Ag and fcc Al.", "Our list of phases has no other structure of this formula, so none was compared.", "The relaxed crystal is itself among the listed phases, one from the Materials Project."], "values": {"formation_energy_eV_per_atom": -0.339, "energy_above_hull_meV_per_atom": 51, "cohesive_energy_eV_per_atom": 3.7, "band_gap_eV": 0.0, "states_at_fermi_level_per_eV_per_atom": 0.34, "unenhanced_sommerfeld_coefficient_mJ_per_K2_per_mol_of_atoms": 0.79, "density_g_per_cm3": 7.01, "volume_Å3_per_atom": 19.65, "magnetic_order": "none", "dimensions_of_bonding": 3, "is_polar": false, "nearest_neighbours_Å": {"Ag–Al": 2.94, "Y–Ag": 2.94}, "neighbours": {"Y": "8 Ag at 2.94 Å and 6 Al at 3.40 Å", "Ag": "4 Al at 2.94 Å, 4 Y at 2.94 Å and 6 Ag at 3.40 Å", "Al": "8 Ag at 2.94 Å and 6 Y at 3.40 Å"}, "lowest_mixture_of_other_formulas": [{"formula": "Y2Ag4Al3", "space_group": "C2/m", "share_of_atoms": 0.75, "formation_energy_eV_per_atom": -0.415, "structure_is_from": "our own calculations"}, {"formula": "YAg2", "space_group": "I4/mmm", "share_of_atoms": 0.25, "formation_energy_eV_per_atom": -0.315, "structure_is_from": "the Materials Project"}], "energy_above_that_mixture_meV_per_atom": 51}, "structure": {"cell": {"a": 6.8}, "sites": [["Y", "4a", 0, 0, 0], ["Ag", "8c", 0.25, 0.25, 0.25], ["Al", "4b", 0.5, 0.5, 0.5]], "relaxed_in": "r²SCAN", "before_relaxation": {"source": "a calculated one from the Alexandria database", "space_group": "Fm-3m", "cell": {"a": 6.85}, "sites": [["Y", "4a", 0, 0, 0], ["Ag", "8c", 0.25, 0.25, 0.25], ["Al", "4b", 0.5, 0.5, 0.5]]}}, "notes_on_the_results": {"notes": ["No lower state came from starting with parallel or opposed spins."]}, "run_times": {"relaxation_and_ground_state": ["The learned potential PET-MAD, first guess at the structure, which DFT may not use (4 atoms): 11 s on 4 vCPUs (AMD EPYC).", "r²SCAN single point, 8 runs: from 3 s (4 atoms, 8×8×8 k-mesh, light settings) to 10 s (8 atoms, 216 k-points, spin-polarised, light settings) on 4 vCPUs (AMD EPYC), summing to 46 s.", "r²SCAN relaxation, 2 runs (4 atoms): 9 s (8×8×8 k-mesh, 5 steps) and 12 s (14×14×14 k-mesh, 4 steps) on 4 vCPUs (AMD EPYC).", "r²SCAN single point with band energies (4 atoms, 8×8×8 k-mesh, bands at 108 k-points): 9 s on 4 vCPUs (AMD EPYC).", "Together these used 5.8 vCPU-minutes."]}}